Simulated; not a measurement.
{"formula": "Na2BeB2O5", "space_group": "C2/c", "property": "point defect", "of": {"defect": "interstitial O"}, "method": {"name": "r²SCAN supercell at one k-point, searched from several starting structures in PBEsol, corrected for its size, and set against HSE06's band edges", "program": "VASP 6.6.1, with our DFT code for the band edges and the permittivity, our DFT code for the search for higher spins, and pydefect 0.10.1 for the correction"}, "notes": ["Charges from +2 to −2 were calculated, in a supercell of 80 atoms whose images lie 9.7 Å apart. There, at one mean-value k-point, away from Γ, VASP relaxed 16 defect structures with PBEsol, and then, with r²SCAN, the best at each charge that the defect held. A relaxation stops, often at its first step in the second functional, once it is predicted to gain under 4 meV more in the first or 8 meV in the second, and that gain is counted. One that runs out of steps may have up to 50 meV left. The size correction (after Kumagai and Oba) uses a static permittivity of 4.6 to 6.1 by axis.", "The remaining notes are on the crystal's structure and ground state.", "The gap in r²SCAN is typically 20 to 30% too narrow, by our tests."], "structure": {"cell": {"a": 5.782, "b": 8.143, "c": 8.868, "beta": 100.28}, "sites": [["Na", "8f", 0.0148, 0.1948, 0.0749], ["Be", "4e", 0, 0.7904, 0.25], ["B", "8f", 0.1652, 0.4928, 0.6768], ["O", "4e", 0, 0.4267, 0.25], ["O", "8f", 0.1559, 0.3277, 0.6588], ["O", "8f", 0.1697, 0.0888, 0.8722]], "relaxed_in": "r²SCAN", "starting_structure": "a measured one from the Crystallography Open Database"}, "values": {"host_band_gap_eV": 6.76, "stable_charges": null, "transition_levels": [{"charges": "+1/0", "above_valence_band_eV": 0.38, "below_conduction_band_eV": 6.38}, {"charges": "0/-1", "above_valence_band_eV": 2.99, "below_conduction_band_eV": 3.77}, {"charges": "-1/-2", "above_valence_band_eV": 3.43, "below_conduction_band_eV": 3.33}], "formation_energy_with_fermi_level_at_valence_band_top_eV": {"+1": 2.17, "0": 2.55, "-1": 5.54, "-2": 8.97}, "formation_energy_with_fermi_level_in_mid_gap_eV": 2.16, "growth_for_these_energies": {"favours_the_defect": "most", "chemical_potentials_from_elements_at_0_K_eV": {"O": -1.1}, "in_equilibrium_with": ["O₂ gas at 1000 K and 1 bar"]}, "opposite_growth": {"chemical_potentials_from_elements_at_0_K_eV": {"O": -4.73}, "in_equilibrium_with": ["solid BeO from the Materials Project", "solid Na₄B₂O₅ from the Materials Project", "solid B₆O from the Materials Project"], "adds_to_formation_energy_eV": 3.63}, "unpaired_electrons": {"+1": 1, "0": 0, "-1": 1, "-2": 0}, "capture_of_a_carrier": {"charge_before": -2, "captures": "hole", "zero_phonon_line_eV": 3.43, "relaxation_energy_eV": 1.05, "mean_phonon_energy_meV": 80, "huang_rhys_factor": 13.1, "classical_barrier_to_nonradiative_capture_eV": 1.36, "emission_peak_if_radiative_eV": 2.38, "emission_width_at_300_K_eV": 0.71}}, "ground_state": {"method": "r²SCAN", "program": "our DFT code", "energy_above_hull_meV_per_atom": 0, "magnetic_order": "none"}, "notes_on_the_results": {"notes": ["Aligned by the mean electrostatic potential, HSE06's valence-band top lies 0.84 eV below r²SCAN's, and its conduction-band bottom 0.29 eV above r²SCAN's, whose gap is 5.63 eV with the supercell's settings. Unless it is said below, a deep level stays put while those edges move, so its depth changes by that edge's shift.", "At a charge of −2, it has 2 B at 1.47 Å. At a charge of −1, with one unpaired electron and 64% of the atoms' spin on two O, it has 2 B at 1.50 Å. At a charge of 0, it has 1 B at 1.49 Å, 1 O at 1.53 Å and 1 Na at 2.27 Å. At a charge of +1, with one unpaired electron and 61% of the atoms' spin on one O, it has 1 O at 1.37 Å.", "From its element at 0 K, whatever else that would form, it costs 1.10 eV less.", "Where a closed shell's last filled and first empty orbitals lay close in energy and were at least partly localised, our DFT code relaxed it in r²SCAN both without spin and as a triplet. For the charge of +2, where they lay 0.10 eV apart, the triplet puts a hole into the valence band, and so isn't counted as a state of the defect; its total energy is 0.37 eV lower than the closed shell's. With the true, wider gap the defect might hold such a triplet, so the spin at +2 is unsure in r²SCAN. No state with opposed spins and no net moment was sought.", "For the charge of +2 the higher spin is passed over only for how its spread carriers are counted. With the true, wider gap the defect might hold them otherwise than in r²SCAN, and that spin might then be the lower. So the energy at a charge of +2 turns on that, and isn't settled. That leaves the list of stable charges unsettled.", "At a charge of −2 the defect can capture a hole from the valence-band top, which frees 3.43 eV. The atoms then move, by 2.8 amu^½ Å in mass-weighted distance, and give 1.05 eV to phonons, so the emission peaks at 2.38 eV. Of that relaxation, 0.47 eV is the correction for the cell's size, mostly for the ions' polarisation beyond it. The motion and its forces are only those within the cell. By the forces that set off that motion, the phonons' mean energy is 80 meV, and so the Huang–Rhys factor is 13. That makes the band 0.68 eV wide at half its height in the cold, and 0.71 eV at 300 K. The two states' parabolas cross 1.4 eV up, which is the classical barrier to capture without light. Any error in HSE06's gap passes into these energies. Stiff modes rule the phonons' mean energy, so the Huang–Rhys factor is a lower bound. The hole is taken from its band's edge, though by this method it first traps itself in this crystal, by 1.08 eV, which would lower the zero-phonon line by as much. In our tests in GaN, this method's emission peaks were 0.15 to 0.9 eV too low.", "This method gives each carrier all of its band edge's move from r²SCAN to HSE06, or none of it, though a carrier may really take a part. Carriers that several atoms near the defect share are given none, which may leave the calculated state too low at a charge of +2, +1 and −1. So the energy at a charge of +2 turns on that, and isn't settled.", "These numbers aren't settled, and are only for information. The charges that came out stable are +1, 0, −1 and −2. With the Fermi level at the valence-band top, the formation energy came out at 2.53 eV at a charge of +2.", "O₂ is taken as no richer than at 1000 K and 1 bar, and all else is at 0 K. With the Fermi level less than 2.28 eV below the conduction-band bottom its energy is below zero, so it would form until it had pushed the Fermi level back.", "The level (+1/0) lies inside r²SCAN's own valence band, and would leave the gap if it moved with that edge to HSE06's. By this method, the last hole at a charge of +1 is bound hardly more deeply, if at all, than one that traps itself in the perfect crystal, which gains 1.08 eV with its self-interaction avoided. So it may belong or pass to the host, and that charge may not be stable. Each charge's spin was chosen at a k-point that splits degenerate levels, and in PBEsol unless another came close there or a triplet was run as above, so a higher one may be the true one. Only its likeliest places were calculated, so a lower one may have been missed. Only the nearest neighbours are listed, so longer bonds may be left out. HSE06 often makes so wide a gap too narrow, by a few tenths of an eV or, in the widest, by over 2 eV, so levels may lie further from one edge or both than is given, and one just inside the true gap may be missed. The edges' error also passes into the formation energies of charged states, and of those with a shallow or localised carrier."], "on_the_method": {"known_error": "This sort of defect wasn't checked systematically, but donors' levels deeper than 0.1 eV were 0.4 eV from measured ones on average, and anion vacancies' 0.6 eV; formation energies were 0.5 eV off for Schottky and Frenkel pairs, nearly all in halides, and a like calculation of neutral oxygen vacancies was 0.8 eV off."}}, "run_times": {"this_property": ["Our DFT code, r²SCAN single point (20 atoms, 42 k-points): 16 s on 4 vCPUs (Intel Xeon).", "Our DFT code, HSE06 single point with band energies (20 atoms, 30 k-points, bands at 2 k-points): 78 s on 16 vCPUs (Intel Xeon).", "Our DFT code, r²SCAN single point with band energies (20 atoms, 108 k-points, bands at 4 k-points): 22 s on 4 vCPUs (Intel Xeon).", "Our DFT code, r²SCAN DFPT Γ-point phonons, permittivity and Born charges with their ground state (20 atoms, 42 k-points, further k-points of its own for the field's response): 41 s on 16 vCPUs (Intel Xeon).", "pydefect, finite-size charge corrections, 18 runs: 1 to 3 s each on 4 vCPUs (AMD EPYC), summing to 31 s.", "Our DFT code, r²SCAN relaxation of a supercell's atoms, to compare its spins, 2 runs (81 atoms, 1 k-point): 2.5 min (3 steps) and 13 min (spin-polarised, 7 steps) on 4 vCPUs (Intel Xeon).", "Its runs, timed or not, include those on the perfect crystal, and any on an element, but not those behind its hull of competing phases."]}}